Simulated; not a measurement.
{"molecule": "Mo(NMe2)", "what": "How (dimethylamido)molybdenum ionises, takes up an electron and breaks into ions, in the gas", "formula": "C2H6MoN", "ligands": {"NMe2": "dimethylamido"}, "about": "Each species is calculated as one molecule in vacuum, in its lowest form found. Molecules are chosen to fill series, and some have never been made.", "series": ["The ions of M(NMe2), in the gas", "The ions of MoX, in the gas", "The ions of MoOₙ(NMe2), in the gas", "The ions of Mo(NtBu)ₙ(NMe2), in the gas", "The ions of MoClₙ(NMe2), in the gas", "The ions of Mo(NMe2)ₙ, in the gas", "Ions by the loss of NMe2 from M(NMe2), in the gas", "Ions by the loss of X from MoX, in the gas", "Ions by the loss of NMe2 from MoOₙ(NMe2), in the gas", "Ions by the loss of NMe2 from Mo(NtBu)ₙ(NMe2), in the gas", "Ions by the loss of NMe2 from MoClₙ(NMe2), in the gas", "Ions by the loss of NMe2 from Mo(NMe2)ₙ, in the gas"], "method": {"program": "PySCF 2.15.1, with density fitting. Our own code converges most of its orbitals, by direct minimisation, moves the atoms, and does some of its sums in a faster order.", "structures": "Relaxed in ωB97X-D3(BJ) and def2-TZVP (def2-SVP on C and H past 12 atoms), with core potentials beyond Kr, and with diffuse s and p functions for an anion. Differences of its forces gave the harmonic vibrations. Hirshfeld's charges and spins rest on spherical, spin-restricted Hartree–Fock atoms in their ground configurations, with fractional fillings.", "search": "A neutral's shapes, conformers and spins were searched with the learned potential OrbMol-v2, and then with DFT. Each ion was relaxed in its likely spins, first in def2-SVP, from the neutral's structure, from forms that the potential proposed and, with up to 8 atoms, from stretched and bent ones. NMe2⁺ also started with a hydrogen moved on to the radical's N, O or S. An ion is given in the lowest form that any start reached, even if its bonds changed. Other isomers weren't searched for, and may lie lower.", "energies": "Differences of single points on those structures, with all electrons and scalar relativity (X2C), in x2c-TZVPPall with diffuse s, p and d functions (on H, x2c-TZVPall with a diffuse s). Each electronic state is the lowest found in ωB97X-D3(BJ), and the other methods start from it. Open shells are unrestricted, and so is a singlet where that was found to lower it. The main method is ωB97M-V, whose VV10 term is added after convergence, and B2GP-PLYP is a double hybrid. Each species has the spin that is lowest in ωB97M-V, unless all three other functionals put another lower. PBE0, and r²SCAN more so, tend to spread a hole or an extra electron too widely, which makes such ions too stable. An anion counts only if it holds its electron, in ωB97M-V and at its own structure, since the energy of one that doesn't depends on the basis.", "CCSD(T)": "On BHandHLYP's determinant of the same state, in x2c-QZVPPall with diffuse s to f functions (on H, x2c-TZVPPall with diffuse s and p). The empty orbitals are cut to the natural ones with fillings over about 10⁻⁴, and MP2 adds the rest. The valence is correlated, with the outer core of groups 1 to 12 and the filled d shell of groups 13 and 14. It isn't extrapolated to a complete basis.", "shared_terms": "Every method's value includes the same spin–orbit shift, from two-component X2C with Boettger's screening, in a split-valence basis, with 30% exact and 70% non-collinear Slater exchange, whose spin part is scaled where a transition metal's spin would otherwise change. In tests that scaling itself lowered a state by up to 0.14 eV (2% of an ionisation energy), and which states had it isn't recorded. The shift can also miss much of a degenerate level's lowering, which matters most in small radicals of heavy metals. Adiabatic values and thresholds are for 0 K, with the same unscaled zero-point energies. Vertical ones have none. An affinity is positive where the anion lies below the neutral.", "neutrals_whose_search_was_refined_in_PBE0-D3(BJ)_in_dft": ["NMe2"]}, "checks_against_measurements": ["On 24 measured vertical ionisation energies of transition metals' compounds (d⁰ and d¹⁰ halides and oxides, metallocenes and two carbonyls), ωB97M-V is off by a mean of 0.22 eV (2.3%), which passes the limit of 5% that was set beforehand, as do its trends. It had no case like this one, so this counts as unchecked.", "On 23 measured adiabatic ionisation energies of transition metals' compounds (small oxides, carbonyls, Cp compounds and three monofluorides), ωB97M-V is off by a mean of 0.22 eV (2.9%), which passes the limit of 5% that was set beforehand, as do its trends. It had no case like this one, so this counts as unchecked.", "On 36 measured adiabatic electron affinities of transition metals' compounds (mostly oxides and carbonyls, with only two halides), ωB97M-V is off by a mean of 0.20 eV (9.8%), which passes the limit of 12% that was set beforehand, as do its trends. It had no case like this one, so this counts as unchecked.", "On 14 measured vertical detachment energies (two thirds of them of metal halides' closed-shell anions), ωB97M-V is off by a mean of 0.13 eV (2.7%), but that is too few to judge. It gave no value for 1 more. Its mean signed error is -2.0%, and its largest is 0.22 eV. Its differences between related molecules are 17% off, and 5 of the 5 that are clearly not zero have the right sign. The other methods' mean errors are PBE0-D3(BJ) 11.1% on 14, r²SCAN-D4 15.0% on 14, B2GP-PLYP-D3(BJ) 5.4% on 14, CCSD(T) 1.2% on 14.", "On 16 measured thresholds of dissociative ionisation (of halomethanes, three hydrides and three carbonyls), ωB97M-V is off by a mean of 0.25 eV (2.1%), which passes the limit of 3% that was set beforehand, as do its trends. It had no case like this one, so this counts as unchecked.", "Vertical affinities and the other thresholds have no check of their own."], "check_of_the_search": "120 of these molecules, of up to 25 atoms, were drawn at random and calculated again from other starts, with twice the search. Of 63 main-group ones, 59 kept their ionisation energies and adiabatic affinity within 0.05 eV (about 0.5% of an ionisation energy), and in 1 a value changed by over 0.2 eV or only one search found the ion. Of 57 with a transition metal, 54 kept their ionisation energies and adiabatic affinity within 0.05 eV (about 0.5% of an ionisation energy), and in none a value changed by over 0.2 eV or only one search found the ion.", "check_in_a_second_code": "Psi4 1.11 repeated ωB97M-V's single points for 56 small molecules drawn at random, from its own first guess and with no search for the electronic state. Of 99 adiabatic ionisation energies and affinities, 88 agree within 0.02 eV (about 0.2% of an ionisation energy, or 1% of an affinity), and 9 differ by over 0.1 eV. In 8 of those Psi4's total energies are the higher, as they would be if it stopped in a higher state. The median difference is 0.3 meV. ", "doubts": ["Some of these results are doubtful; see the notes after them."], "ionisation": {"vertical_ionisation_energy": {"eV": {"ωB97M-V": 6.19, "PBE0-D3(BJ)": 6.13, "r²SCAN-D4": 6.1, "B2GP-PLYP-D3(BJ)": 6.26, "CCSD(T)": 6.17}, "agreement": "They agree on its sign, and span 0.16 eV (3% of ωB97M-V's).", "of_which_eV": {"spin–orbit": 0.0}}, "adiabatic_ionisation_energy": {"eV": {"ωB97M-V": 6.14, "PBE0-D3(BJ)": 6.09, "r²SCAN-D4": 6.07, "B2GP-PLYP-D3(BJ)": 6.14, "CCSD(T)": 6.06}, "agreement": "They agree on its sign, and span 0.08 eV (1% of ωB97M-V's).", "of_which_eV": {"zero-point": 0.03, "spin–orbit": 0.0}}, "the_ion's_relaxation_from_the_neutral's_structure_in_ωB97M-V_eV": -0.08, "the_orbital_that_is_emptied_in_ωB97M-V": {"percent_on": {"N 2p": 48, "Mo 4d": 34, "H 1s": 10, "beyond the free atoms' filled and partly filled shells": 7}, "rms_radius_Å": 1.9, "without_that_electron_it_is_a": "quintet"}}, "attachment": {"vertical_electron_affinity": {"eV": {"ωB97M-V": 0.59, "PBE0-D3(BJ)": 0.36, "r²SCAN-D4": 0.35, "B2GP-PLYP-D3(BJ)": 0.45, "CCSD(T)": 0.64}, "agreement": "They agree on its sign, and span 0.29 eV (49% of ωB97M-V's).", "of_which_eV": {"spin–orbit": 0.0}}, "adiabatic_electron_affinity": {"eV": {"ωB97M-V": 0.66, "PBE0-D3(BJ)": 0.41, "r²SCAN-D4": 0.4, "B2GP-PLYP-D3(BJ)": 0.51, "CCSD(T)": 0.7}, "agreement": "They agree on its sign, and span 0.30 eV (45% of ωB97M-V's).", "of_which_eV": {"zero-point": 0.03, "spin–orbit": 0.0}}, "anion's_vertical_detachment_energy": {"eV": {"ωB97M-V": 0.66, "PBE0-D3(BJ)": 0.41, "r²SCAN-D4": 0.4, "B2GP-PLYP-D3(BJ)": 0.52, "CCSD(T)": 0.7}, "agreement": "They agree on its sign, and span 0.30 eV (45% of ωB97M-V's).", "of_which_eV": {"spin–orbit": 0.0}}, "the_ion's_relaxation_from_the_neutral's_structure_in_ωB97M-V_eV": -0.04, "the_extra_electron's_orbital_in_the_relaxed_anion_in_ωB97M-V": {"percent_on": {"Mo 5s": 85, "Mo 4d": 4, "beyond the free atoms' filled and partly filled shells": 10}, "rms_radius_Å": 2.8, "without_that_electron_it_is_a": "sextet"}}, "breaking": {"a_threshold_is": "The least energy that an electron has to bring, for two parts at rest in their lowest forms. An ion can appear later than that, since no barrier or rate of breaking is calculated, and attachment happens only at the molecule's resonances, which aren't calculated either. A negative threshold means that the step gives out energy. To break a bond into neutrals or an ion pair, an electron usually has to excite the molecule first, which can take several eV more than the energy given. Only the breaks that are listed were calculated, and another, such as one within a ligand or the loss of H2 or HX, may need less.", "breaks": [{"parts": [{"species": "Mo", "name": "molybdenum atom", "spins": {"Mo": "septet", "Mo⁺": "sextet", "Mo⁻": "sextet"}, "in_ωB97M-V_eV": {"adiabatic ionisation energy": 6.91, "adiabatic electron affinity": 0.62}}, {"species": "NMe2", "name": "dimethylaminyl radical", "spins": {"NMe2": "doublet", "NMe2⁺": "singlet", "NMe2⁻": "singlet"}, "in_ωB97M-V_eV": {"adiabatic ionisation energy, to NMe2⁺ (rearranged)": 5.76, "adiabatic electron affinity": 0.47}, "notes": ["NMe2⁺ has 1 stretched or broken C–H bond (1.97 Å) and 1 new N–H contact at a bonding distance (1.02 Å).", "In the search's def2-SVP, the lowest form with the neutral's bonds is a triplet 3.2 eV higher, which may not be a minimum."]}], "thresholds": [{"bond dissociation energy at 0 K": "Mo(NMe2) → Mo + NMe2", "eV": {"ωB97M-V": 2.18, "PBE0-D3(BJ)": 2.11, "r²SCAN-D4": 2.06, "B2GP-PLYP-D3(BJ)": 2.33, "CCSD(T)": 2.24}, "agreement": "They agree on its sign, and span 0.27 eV (12% of ωB97M-V's).", "of_which_eV": {"zero-point": -0.08, "spin–orbit": 0.01}}, {"dissociative ionisation": "e⁻ + Mo(NMe2) → Mo⁺ + NMe2 + 2 e⁻", "eV": {"ωB97M-V": 9.09, "PBE0-D3(BJ)": 9.31, "r²SCAN-D4": 9.54, "B2GP-PLYP-D3(BJ)": 9.3, "CCSD(T)": 9.32}, "agreement": "They agree on its sign, and span 0.45 eV (5% of ωB97M-V's).", "of_which_eV": {"zero-point": -0.08, "spin–orbit": 0.01}, "dissociation_energy_of_Mo(NMe2)⁺_into_these_in_ωB97M-V_eV": 2.96}, {"dissociative ionisation": "e⁻ + Mo(NMe2) → Mo + NMe2⁺ (rearranged) + 2 e⁻", "eV": {"ωB97M-V": 7.94, "PBE0-D3(BJ)": 8.0, "r²SCAN-D4": 8.06, "B2GP-PLYP-D3(BJ)": 8.06, "CCSD(T)": 7.97}, "agreement": "They agree on its sign, and span 0.12 eV (2% of ωB97M-V's).", "of_which_eV": {"zero-point": 0.07, "spin–orbit": 0.01}, "dissociation_energy_of_Mo(NMe2)⁺_into_these_in_ωB97M-V_eV": 1.8}, {"dissociative attachment": "e⁻ + Mo(NMe2) → Mo⁻ + NMe2", "eV": {"ωB97M-V": 1.56, "PBE0-D3(BJ)": 1.76, "r²SCAN-D4": 1.74, "B2GP-PLYP-D3(BJ)": 1.76, "CCSD(T)": 1.54}, "agreement": "They agree on its sign, and span 0.22 eV (14% of ωB97M-V's).", "of_which_eV": {"zero-point": -0.08, "spin–orbit": 0.01}, "dissociation_energy_of_Mo(NMe2)⁻_into_these_in_ωB97M-V_eV": 2.22}, {"dissociative attachment": "e⁻ + Mo(NMe2) → Mo + NMe2⁻", "eV": {"ωB97M-V": 1.71, "PBE0-D3(BJ)": 1.71, "r²SCAN-D4": 1.66, "B2GP-PLYP-D3(BJ)": 1.87, "CCSD(T)": 1.73}, "agreement": "They agree on its sign, and span 0.21 eV (12% of ωB97M-V's).", "of_which_eV": {"zero-point": -0.16, "spin–orbit": 0.01}, "dissociation_energy_of_Mo(NMe2)⁻_into_these_in_ωB97M-V_eV": 2.37}, {"ion pair": "e⁻ + Mo(NMe2) → Mo⁻ + NMe2⁺ (rearranged) + e⁻", "eV": {"ωB97M-V": 7.32, "PBE0-D3(BJ)": 7.65, "r²SCAN-D4": 7.73, "B2GP-PLYP-D3(BJ)": 7.49, "CCSD(T)": 7.27}, "agreement": "They agree on its sign, and span 0.46 eV (6% of ωB97M-V's).", "of_which_eV": {"zero-point": 0.07, "spin–orbit": 0.01}}]}], "notes": ["In ωB97M-V the lowest dissociative ionisation here is e⁻ + Mo(NMe2) → Mo + NMe2⁺ (rearranged) + 2 e⁻, at 7.94 eV. It's the lowest in the other methods too.", "Of the thresholds given, the lowest whose ion keeps its own bonds is e⁻ + Mo(NMe2) → Mo⁺ + NMe2 + 2 e⁻, at 9.09 eV.", "In ωB97M-V the lowest dissociative attachment here is e⁻ + Mo(NMe2) → Mo⁻ + NMe2, at 1.56 eV. Another is lower in PBE0-D3(BJ) and r²SCAN-D4."]}, "structures": [{"species": "Mo(NMe2)", "spin": "sextet", "⟨S²⟩_in_ωB97M-V": 8.76, "spins_relaxed": ["doublet", "quartet", "sextet"], "electronic_energies_of_other_low_spins_over_this_one_eV": {"quartet": {"ωB97M-V": 0.45, "PBE0-D3(BJ)": 0.78, "r²SCAN-D4": 0.85, "B2GP-PLYP-D3(BJ)": 0.5}}, "starts_relaxed": {"by the learned potential": 42, "by DFT": 3}, "in_ωB97X-D3(BJ)": {"parts": [{"part": "Mo", "count": 1, "Hirshfeld_charge_e": 0.23, "Hirshfeld_spin": 4.77}, {"part": "NMe2", "count": 1, "distances_Å": {"Mo–N": 1.964}, "Hirshfeld_charge_e": -0.23, "Hirshfeld_spin": 0.23}], "zero_point_energy_eV": 2.198, "atoms_Å": "Mo 0.000 0.000 0.000; C -2.947 -0.563 0.236; N -1.642 -0.670 0.845; C -1.664 -1.304 2.142; H -2.876 -0.075 -0.741; H -3.640 0.030 0.853; H -3.409 -1.551 0.080; H -2.055 -2.332 2.090; H -0.654 -1.357 2.561; H -2.290 -0.749 2.859"}}, {"species": "Mo(NMe2)⁺", "spin": "quintet", "⟨S²⟩_in_ωB97M-V": 6.16, "spins_relaxed": ["singlet", "triplet", "quintet", "septet"], "starts_relaxed": {"by the learned potential": 34, "by DFT": 7}, "in_ωB97X-D3(BJ)": {"parts": [{"part": "Mo", "count": 1, "Hirshfeld_charge_e": 0.77, "Hirshfeld_spin": 4.12}, {"part": "NMe2", "count": 1, "distances_Å": {"Mo–N": 1.866}, "Hirshfeld_charge_e": 0.23, "Hirshfeld_spin": -0.12}], "zero_point_energy_eV": 2.23, "atoms_Å": "Mo 0.000 0.000 0.000; C -2.881 -0.514 0.188; N -1.561 -0.624 0.808; C -1.579 -1.264 2.123; H -2.813 -0.029 -0.786; H -3.539 0.073 0.835; H -3.307 -1.513 0.061; H -1.982 -2.276 2.029; H -0.573 -1.319 2.542; H -2.217 -0.689 2.799"}}, {"species": "Mo(NMe2)⁻", "spin": "quintet", "⟨S²⟩_in_ωB97M-V": 6.21, "spins_relaxed": ["singlet", "triplet", "quintet", "septet"], "electronic_energies_of_other_low_spins_over_this_one_eV": {"septet": {"ωB97M-V": 0.35, "PBE0-D3(BJ)": 0.08, "r²SCAN-D4": 0.03, "B2GP-PLYP-D3(BJ)": 0.28}}, "starts_relaxed": {"by the learned potential": 28, "by DFT": 6}, "in_ωB97X-D3(BJ)": {"parts": [{"part": "Mo", "count": 1, "Hirshfeld_charge_e": -0.53, "Hirshfeld_spin": 3.83}, {"part": "NMe2", "count": 1, "distances_Å": {"Mo–N": 2.018}, "Hirshfeld_charge_e": -0.47, "Hirshfeld_spin": 0.17}], "zero_point_energy_eV": 2.169, "atoms_Å": "Mo 0.000 0.000 0.000; C -2.988 -0.583 0.274; N -1.688 -0.685 0.870; C -1.721 -1.313 2.158; H -2.919 -0.098 -0.705; H -3.691 0.012 0.891; H -3.463 -1.573 0.122; H -2.122 -2.345 2.117; H -0.711 -1.371 2.577; H -2.350 -0.760 2.884"}}], "notes_on_the_results": {"doubts": ["In the reference determinant of B2GP-PLYP-D3(BJ), Mo(NMe2)⁻ is a mixture of spins (⟨S²⟩ is 6.49, against 6.00 for a pure quintet), which makes B2GP-PLYP-D3(BJ) less sure.", "In the reference determinant of B2GP-PLYP-D3(BJ), Mo(NMe2)⁺ at the neutral's structure is a mixture of spins (⟨S²⟩ is 6.63, against 6.00 for a pure quintet), which makes B2GP-PLYP-D3(BJ) less sure."]}, "run_times": ["search over shapes, conformers and spins, with the learned potential OrbMol-v2 (10 atoms): 32 s on 4 vCPUs (AMD EPYC).", "ωB97X-D3(BJ) relaxations of a neutral species, with its vibrations, and its single points in four functionals and with spin–orbit coupling, and its ions at that structure, its Hartree–Fock orbitals and its dipole in small fields, in PySCF, 3 runs (1 to 10 atoms): 51 to 1,298 s each on 4 vCPUs (AMD EPYC).", "CCSD(T) in a quadruple-zeta basis, in PySCF, 6 runs (10 atoms): 398 to 826 s each on 16 vCPUs (AMD EPYC).", "search over the ions' shapes, conformers and spins, with the learned potential OrbMol-v2, 2 runs (9 to 10 atoms): 53 to 78 s each on 4 vCPUs (AMD EPYC).", "ωB97X-D3(BJ) relaxations of a cation, with its vibrations, and its single points in four functionals and with spin–orbit coupling, in PySCF, 3 runs (1 to 10 atoms): 43 to 642 s each on 4 vCPUs (AMD EPYC, Intel Xeon).", "ωB97X-D3(BJ) relaxations of an anion, with its vibrations, and its single points in four functionals and with spin–orbit coupling, in PySCF, 3 runs (1 to 10 atoms): 40 to 1,327 s each on 4 vCPUs (AMD EPYC).", "CCSD(T) in a quadruple-zeta basis, in PySCF, 6 runs (1 to 9 atoms): 22 to 250 s each on 4 vCPUs (AMD EPYC, Intel Xeon)."]}